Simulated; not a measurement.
{"step": "cyclo[C(C)CCHCHCHCH]* → CCHCHCHCHCC*", "face": "Ru(10-15)", "about": "Part of a network of reactions for the thermal atomic layer deposition of Ru on itself. The slab was cut from the crystal at rev-vdW-DF2's lattice (a = 2.711, c = 4.276 Å), and is 7.2 Å thick, with its lowest 50% of atoms held. It has narrow (0001) terraces, between steps of both close-packed sorts. In rev-vdW-DF2's tests of this slab with Cl, CO and an adatom, a finer k-mesh than the energies' moved an energy of adsorption by up to 0.01 eV (0.6%), a wider cell (where the site was the same) by 0.01 eV (0.6%), and more held layers by 0.13 eV (7.0%), where the percentages are of those energies' mean size.", "method": "Plane-wave PAW DFT in our DFT code. rev-vdW-DF2 made the structures and vibrations, from starts that learned potentials proposed, and r²SCAN+rVV10, optB88-vdW and RPBE are single points on those structures. optB88-vdW is close kin to rev-vdW-DF2, so their agreement shows little, and RPBE has no dispersion, so it binds large fragments too weakly. A star marks what is adsorbed. Each fragment is alone in its cell on a clean face, where a film that grows is crowded and rough. Energies are electronic, with no zero-point energy unless they say so. The slab is Ru80, with its lowest 40 atoms held, in a cell of 1.35 nm² by 25 Å, with a dipole correction. Its k-mesh is 2×2 shifted for structures and 3×3 for energies, which are extrapolated from a Gaussian smearing of 0.2 eV. Each energy had a search for lower electronic states. rev-vdW-DF2's also tested for a magnet, and the other methods have spin only where it found one. Wavenumbers are with the slab held still, so by the reduced mass the stretch of a bond to one of its atoms is too low, by up to about half where that atom is much the lighter. Reactants and products are each at their lowest found, and apart, from runs that aren't among those timed here. Atoms count as bonded within 1.22 times the sum of their covalent radii plus 0.1 Å, and hollows of different stacking aren't told apart.", "search": "The learned potential PET-MAD began 18 scans and 40 guesses with the bonds half made, and refined the lowest, which it also tried at 24 other places. Another learned potential climbed from 32 copies of the lowest tops. DFT tried 1 of the lowest paths, and a lower one may exist. Moves between sites and conformers are taken to be faster than the step. One calculator jumped between all these structures, which is the likely cause of any warning on its trajectory's energy.", "known_errors": ["Against 15 barriers of small molecules on Ru, Rh, Ir and NiAl, derived from measurements (three are those of functionals that match molecular beams, one of them RPBE), the mean absolute error was 0.41 eV (46% of the mean size) in rev-vdW-DF2, 0.50 (55%) in r²SCAN+rVV10, 0.35 (39%) in optB88-vdW and 0.16 (18%) in RPBE. On average rev-vdW-DF2 put the 7 from the gas 0.56 eV (77%) too low, the 5 splittings on the surface 0.29 eV (31%) too low and the 3 recombinations 0.28 eV (22%) too high. In rev-vdW-DF2, 29 differences between them of over 0.2 eV (0.87 on average) were 58% off, and 86% had the right sign. So rev-vdW-DF2 missed our pass mark (0.2 eV and 25%, with differences under 50% off and 85% right in sign). RPBE met it. Trends between faces are barely tested. No measured case had a halogen, a precursor or a large ligand, or was on Mo or a silicide.", "A random 162 steps were searched again on PET-MAD alone, about three times as hard and from another seed. In rev-vdW-DF2 its top was over 0.1 eV lower (about 14% of a typical barrier) in 24, and that much higher in 11. Only 10 of the lower ones were converged saddles that lead to the products, and those were at most 0.5 eV lower.", "As a test of the program alone, VASP made r²SCAN+rVV10 single points on the same structures for 1099 steps of smaller fragments without spin. Its barriers differed from our DFT code's by a mean 0.004 eV (0.6% of their mean size), and by at most 0.03."], "outcome": "The top is a saddle that was converged on DFT's forces, with a negative curvature along its mode. DFT relaxations from its two sides gave the structures before and after it. Those could stop at 0.05 eV/Å, so either may be a shelf and no true minimum.", "top_above_the_reactants_eV": {"rev-vdW-DF2": 0.82, "r²SCAN+rVV10": 0.84, "optB88-vdW": 0.86, "RPBE": 0.83, "range": "0.04 eV, 5% of their mean size (0.04 eV without RPBE)"}, "reaction_energy_eV": {"rev-vdW-DF2": 0.28, "r²SCAN+rVV10": 0.33, "optB88-vdW": 0.26, "RPBE": 0.01, "range": "0.32 eV, 145% of their mean size (0.07 eV without RPBE)", "signs": "too near zero to tell"}, "rates": {"about": "By transition-state theory, at kT/h over the highest in free energy of the top and the two sides, with no tunnelling, diffusion or count of equivalent paths. Where two fragments meet, a constant is per site, and is to be multiplied by both coverages. The adsorbate's atoms vibrate harmonically on a rigid slab, with imaginary modes and those under 50 cm⁻¹ raised to that, which understates the entropy of what is loosely bound.", "°C": [200, 300, 400], "forward": {"rev-vdW-DF2_zero_point_change_to_the_top_eV": -0.06, "rev-vdW-DF2_prefactor_over_the_top_at_300_°C_per_s": "1.1e+13", "log10_rate_constant_per_s": {"rev-vdW-DF2": [4.8, 6.3, 7.4], "r²SCAN+rVV10": [4.7, 6.2, 7.3], "optB88-vdW": [4.4, 6.0, 7.1], "RPBE": [4.7, 6.2, 7.3], "range": [0.4, 0.3, 0.3], "range_without_RPBE": [0.4, 0.3, 0.3]}}, "backward": {"rev-vdW-DF2_zero_point_change_to_the_top_eV": -0.02, "rev-vdW-DF2_prefactor_over_the_top_at_300_°C_per_s": "9.6e+12", "log10_rate_constant_per_s": {"rev-vdW-DF2": [7.4, 8.4, 9.1], "r²SCAN+rVV10": [7.8, 8.7, 9.4], "optB88-vdW": [6.8, 7.9, 8.7], "RPBE": [4.4, 5.9, 7.0], "range": [3.4, 2.8, 2.4], "range_without_RPBE": [1.0, 0.8, 0.7]}}}, "in_rev-vdW-DF2": {"apart": {"cyclo[C(C)CCHCHCHCH]*": "C to 3 Ru; C to 1 Ru (×5); C to 2 Ru", "CCHCHCHCHCC*": "C to 3 Ru (×2); C to 2 Ru; C to 1 Ru (×4)"}, "along_the_path": {"before": {"eV_against_the_top_on_the_structures_mesh": -0.82, "parting_C2–C3_Å": 1.48, "bonded": "C to 3 Ru; C to 1 Ru (×5); C to 2 Ru"}, "top": {"eV_against_the_top_on_the_structures_mesh": 0.0, "parting_C2–C3_Å": 2.04, "bonded": "C to 3 Ru (×2); C to 2 Ru; C to 1 Ru (×4)"}, "after": {"eV_against_the_top_on_the_structures_mesh": -0.45, "parting_C2–C3_Å": 3.24, "bonded": "C to 3 Ru (×2); C to 2 Ru; C to 1 Ru (×4)"}}, "at_the_top": {"bonds_to_the_slab_Å": {"C1–Ru(s)": [2.0, 2.02, 2.14], "C2–Ru(s)": [2.15, 2.31], "C3–Ru(s)": [1.98, 2.15, 2.16], "C4–Ru(s)": [2.42], "C6–Ru(s)": [2.14], "C8–Ru(s)": [2.33], "C10–Ru(s)": [2.18]}, "own_bonds_Å": {"C1–C2": 1.4, "C3–C4": 1.43, "C4–C6": 1.44, "C6–C8": 1.44, "C2–C10": 1.42, "C8–C10": 1.43}, "bader_charge_e": -1.25, "bader_charges_e": {"C1": -0.45, "C2": -0.23, "C3": -0.43, "C4": -0.1, "C6": -0.12, "C8": -0.09, "C10": -0.07}, "work_function_eV": {"clean": 4.87, "with_it": 4.38}, "d_band_centre_of_the_bonded_atoms_when_clean_eV": -1.47, "largest_move_of_a_slab_atom_Å": 0.21, "wavenumbers_cm-1": "366i 128 235 253 291 308 388 408 415 447 502 524 552 618 731 781 796 826 860 916 960 1041 1141 1178 1275 1325 1360 1398 1441 3000 3016 3029 3086", "structure_Å": "C1 0.00 0.00 0.01; C2 0.61 1.10 0.63; C3 -0.39 2.81 0.14; C4 0.13 3.87 0.94; H5 -0.59 4.65 1.23; C6 1.36 3.87 1.70; H7 1.50 4.70 2.41; C8 2.05 2.64 1.98; H9 2.83 2.67 2.74; C10 1.50 1.34 1.71; H11 1.73 0.51 2.38; Ru(s) 0.30 1.54 -1.45; Ru(s) 0.60 -1.24 -1.46; Ru(s) -1.89 -0.13 -0.65; Ru(s) 2.73 1.72 -0.05; Ru(s) 0.00 4.22 -1.45; Ru(s) -2.20 2.60 -0.64; Ru(s) 2.39 4.44 -0.10"}}, "run_times": ["a search for a fragment's poses with the learned potential PET-MAD (91 atoms): 676 s on 16 vCPUs (AMD EPYC).", "a search for a step's saddles with the learned potential PET-MAD (91 atoms): 981 s on 16 vCPUs (AMD EPYC).", "rev-vdW-DF2 search for a saddle and its ends in our DFT code, with the learned potential PET-MAD choosing the steps (91 atoms): 954 s on 16 vCPUs (Intel Xeon).", "rev-vdW-DF2 relaxation of a slab in our DFT code (80 atoms): 45 s on 16 vCPUs (AMD EPYC).", "rev-vdW-DF2 single point on a slab in our DFT code, with a search for lower electronic states, 3 runs (80 to 91 atoms): 31 to 1,435 s each on 16 vCPUs (AMD EPYC, Intel Xeon).", "r²SCAN+rVV10 single point on a slab in our DFT code, with a search for lower electronic states, 2 runs (80 to 91 atoms): 170 to 302 s each on 16 vCPUs (AMD EPYC).", "optB88-vdW single point on a slab in our DFT code, with a search for lower electronic states, 2 runs (80 to 91 atoms): 45 to 124 s each on 16 vCPUs (AMD EPYC, Intel Xeon).", "RPBE single point on a slab in our DFT code, with a search for lower electronic states, 2 runs (80 to 91 atoms): 39 to 144 s each on 16 vCPUs (AMD EPYC, Intel Xeon).", "searches for saddles and their ends with a learned potential, and not DFT (91 atoms): 31 s on one shared H100.", "rev-vdW-DF2 force constants of an adsorbate by finite differences in our DFT code, 2 runs (91 atoms): 853 to 1,146 s each on 16 vCPUs (AMD EPYC, Intel Xeon)."]}